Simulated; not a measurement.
{"formula": "(C2H10N2)Br2", "space_group": "C2/m", "property": "band gap", "method": {"name": "HSE06, without phonons or spin–orbit coupling, but for the values that name the coupling", "program": "dft", "known_error": "In our tests on crystals of molecules or rare-gas atoms, HSE06's gap was 2 to 4.6 eV narrower than our G₀W₀'s and 3.8 narrower than one measured band gap, though 0.3 above one edge of absorption."}, "notes": ["HSE06's band edges were sought on its k-mesh, at points where the ground state's bands lie at or near their edges, and where its own levels pointed to a narrower gap. So a place that symmetry doesn't fix is usually taken from those bands, and is only rough.", "Coordinates of k are in the reciprocal axes of the conventional cell."], "structure": {"cell": {"a": 15.102, "b": 4.742, "c": 4.768, "beta": 101.08}, "sites": [["C", "4i", 0.0283, 0, 0.1498], ["H", "4i", 0.1654, 0, 0.3338], ["H", "8j", 0.0154, 0.1875, 0.2683], ["H", "8j", 0.1421, 0.1753, 0.0248], ["N", "4i", 0.1254, 0, 0.1342], ["Br", "4i", 0.3485, 0, 0.328]], "relaxed_in": "r²SCAN+rVV10", "starting_structure": "a measured one from the Crystallography Open Database"}, "values": {"band_gap_eV": 5.91, "gap_type": "indirect", "valence_top_at": "near k = (0, 0.18, 0)", "conduction_bottom_at": "near k = (0.5, 0, 0)", "least_direct_gap_eV": 5.97, "least_direct_gap_at": "near k = (0.67, 0, 0)", "band_gap_with_spin_orbit_eV": 5.81}, "ground_state": {"method": "r²SCAN+rVV10", "program": "dft", "energy_above_hull_meV_per_atom": 79, "band_gap_eV": 5.1, "magnetic_order": "none"}, "notes_on_the_results": {"notes": ["The gap with spin–orbit coupling is HSE06's, less the 0.10 eV that the coupling takes from the gap in r²SCAN on this structure."]}, "run_times": {"this_property": ["HSE06 single point with band energies (16 atoms, 36 k-points, bands at 7 k-points): 10 s on 16 vCPUs (AMD EPYC).", "r²SCAN single point (16 atoms, 60 k-points): 7 s on 4 vCPUs (AMD EPYC).", "r²SCAN single point (16 atoms, 243 k-points): 6 s on 16 vCPUs (AMD EPYC).", "r²SCAN single point with band energies (16 atoms, 60 k-points, bands at 116 k-points): 5 s on 16 vCPUs (AMD EPYC).", "r²SCAN single point with band energies, 2 runs (16 atoms, 60 k-points): 6 s (bands at 10 k-points) and 11 s (bands at 44 k-points) on 4 vCPUs (AMD EPYC).", "r²SCAN+SOC single point with band energies (16 atoms, 60 k-points, with a search for the band edges over many further k-points): 7 s on 16 vCPUs (AMD EPYC).", "Together these used 9.1 vCPU-minutes.", "Of these, the runs added for a study of the band edges with spin–orbit coupling (methods run: r²SCAN, r²SCAN+SOC) used 6.4 vCPU-minutes.", "A calculation may also rest on runs that weren't added for it."]}}